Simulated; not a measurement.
{"formula": "AlAm3S6", "space_group": "Cmc2_1", "property": "band gap", "method": {"name": "HSE06, without phonons or spin–orbit coupling", "program": "our DFT code", "known_error": "We have no test on such magnets, and in our tests on four magnetic dioxides of actinides HSE06 missed the measured gap by 0.3 eV on average."}, "notes": ["The least direct gap is taken within one spin.", "With americium this gap may depend on the code: in our one test, of its diiodide, VASP's was 0.4 eV narrower than our DFT code's.", "HSE06 with spin–orbit coupling isn't set up here for magnets.", "Spin–orbit coupling, which is left out, splits a partly filled f shell, and may change this gap markedly.", "Coordinates of k are in the reciprocal axes of the conventional cell.", "The remaining notes are on the crystal's structure and ground state.", "Nearly all the compounds of Am from which the hull is built are copies of like elements' compounds, so a missing competing phase is likelier than usual.", "A partly filled 5f shell has several states in r²SCAN, and a calculation can end in one that is up to 0.1 eV per atom above the lowest, with another gap and another ranking of the magnetic orders. In our tests against measurement, r²SCAN bound trivalent americium too weakly, by about 0.8 eV for each Am atom, and tetravalent by 0.4. So it can make americium divalent where it really isn't.", "The ground state's moments on americium are the spins alone, without the orbital moments that spin–orbit coupling brings. In trivalent americium, the usual kind, the orbital moment cancels the spin, so americium may really have no moment.", "r²SCAN puts the filled 5f levels of americium too high and the empty ones too low, which can close a gap, and then makes its magnetic order unreliable.", "r²SCAN can give a metal moments that are too large, or that the real one lacks, and can choose the wrong order."], "values": {"band_gap_eV": 1.6, "gap_type": "indirect", "valence_top_at": "zone-boundary point k = (0, 1, 0)", "conduction_bottom_at": "zone-boundary point k = (0, 0, 0.5)", "least_direct_gap_eV": 1.66, "least_direct_gap_at": "Γ", "band_gap_with_spin_orbit_eV": null}, "structure": {"cell": {"a": 10.841, "b": 13.63, "c": 6.537}, "sites": [["Al", "4a", 0, 0.1962, 0], ["Am", "4a", 0, 0.393, 0.3889], ["Am", "8b", 0.1847, 0.1019, 0.4475], ["S", "4a", 0, 0.0419, 0.1297], ["S", "4a", 0, 0.2146, 0.658], ["S", "8b", 0.1611, 0.264, 0.1642], ["S", "8b", 0.16, 0.4788, 0.6691]], "relaxed_in": "r²SCAN", "starting_structure": "a guess, made by putting other elements into another crystal's structure, with its cell estimated from like compounds, by learned potentials and a fit to DFT's volumes"}, "ground_state": {"method": "r²SCAN", "program": "our DFT code", "energy_above_hull_meV_per_atom": 0, "band_gap_eV": 0.0, "band_gap_with_spin_orbit_eV": 0.0, "magnetic_order": "ferromagnetic"}, "notes_on_the_results": {"notes": ["Both edges belong to the majority spin.", "The structure was relaxed as a metal's, since r²SCAN leaves it no gap.", "The remaining notes are on the crystal's structure and ground state.", "Spin–orbit coupling takes the ground state's density of states at the Fermi level from 0.40 to 0.51 per eV per atom."]}, "run_times": {"this_property": ["Our DFT code, HSE06 single point with band energies, 2 runs (20 atoms, 36 k-points, bands at 9 k-points, spin-polarised): 15 to 18 min each on 32 vCPUs (Intel Xeon).", "Our DFT code, PBEsol+U single point, 2 runs (20 atoms, 8 k-points, spin-polarised): 41 to 60 s each on 4 vCPUs (Intel Xeon).", "Our DFT code, PBEsol+U search for the lowest filling of the orbitals (20 atoms, 8 k-points, spin-polarised, light settings): 4.8 min on 4 vCPUs (Intel Xeon).", "Together these used 18 vCPU-hours."]}}